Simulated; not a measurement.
{"formula": "Ca3Au4Si2", "space_group": "C2/m", "property": "relaxed structure and formation energy", "method": {"name": "r²SCAN", "program": "our DFT code", "known_error": "On alloys and other crystals with few anions or none in our tests, it missed measured formation enthalpies by 0.05 eV per atom and volumes by 1.5% on average. Its competing phases and elements may have used any of our builds. Put on one zero, their energies agreed within 0.13 meV per atom in nine of ten, but about one magnetic run in fifty ended in another state."}, "notes": ["A learned potential took the relaxation's first steps, and DFT finished it. No distortion of lower symmetry was looked for, except any that an order of spins or orbitals brings, so the crystal may be unstable against one.", "The values with spin–orbit coupling rest on a further run, with no atom moved. All the others leave it out. In our tests on six compounds, our DFT code and VASP differed by 0.01 eV per atom on average in the coupling's effect on the formation energy.", "The hull is built from a list of measured and predicted phases of these elements, in the same method. Most of those were relaxed by a learned potential and then loosely by DFT, which in a few left the potential's cell as it was.", "In our tests the cohesive energies of 22 transition metals missed by 0.4 eV per atom on average, and a compound carries its elements' errors in proportion.", "The states at the Fermi level are averaged over about 0.1 eV.", "A label such as Ca1 counts that element's sites, in the structure's order.", "The formation energy is relative to fcc Ca, fcc Au and diamond Si.", "Our list of phases has no other structure of this formula, so none was compared."], "structure": {"cell": {"a": 11.042, "b": 4.365, "c": 8.614, "beta": 105.92}, "sites": [["Ca", "2a", 0, 0, 0], ["Ca", "4i", 0.3329, 0, 0.3341], ["Au", "4i", 0.0585, 0, 0.3763], ["Au", "4i", 0.2904, 0, 0.9276], ["Si", "4i", 0.3992, 0, 0.7174]], "relaxed_in": "r²SCAN", "before_relaxation": {"source": "a calculated one from the Alexandria database", "space_group": "C2/m", "cell": {"a": 11.067, "b": 4.424, "c": 8.662, "beta": 107.5}, "sites": [["Ca", "2a", 0, 0, 0], ["Ca", "4i", 0.3346, 0, 0.3335], ["Au", "4i", 0.0609, 0, 0.378], ["Au", "4i", 0.2925, 0, 0.9291], ["Si", "4i", 0.3988, 0, 0.7173]]}}, "values": {"formation_energy_eV_per_atom": -0.724, "energy_above_hull_meV_per_atom": 37, "cohesive_energy_eV_per_atom": 3.98, "band_gap_eV": 0.0, "states_at_fermi_level_per_eV_per_atom": 0.41, "unenhanced_sommerfeld_coefficient_mJ_per_K2_per_mol_of_atoms": 0.97, "density_g_per_cm3": 8.02, "volume_Å3_per_atom": 22.18, "magnetic_order": "none", "formation_energy_with_spin_orbit_eV_per_atom": -0.743, "band_gap_with_spin_orbit_eV": 0.0, "states_at_fermi_level_with_spin_orbit_per_eV_per_atom": 0.42, "dimensions_of_bonding": 3, "is_polar": false, "nearest_neighbours_Å": {"Au–Si": 2.42, "Ca–Si": 3.11, "Ca–Au": 3.12}, "neighbours": {"Ca1": "8 Au (4 at 3.12, 2 at 3.13 and 2 at 3.43 Å) and 4 Si at 3.23 Å", "Ca2": "4 Si (1 at 3.11, 1 at 3.18 and 2 at 3.30 Å) and 8 Au at 3.15 to 3.40 Å", "Au1": "2 Si at 2.42 Å (129° apart), 1 Au at 2.78 Å and 6 Ca at 3.13 to 3.28 Å", "Au2": "1 Si at 2.43 Å, 2 Au at 2.78 Å and 6 Ca at 3.12 to 3.43 Å", "Si": "3 Au (2 at 2.42 and 1 at 2.43 Å) and 6 Ca at 3.11 to 3.30 Å"}, "shortest_distances_of_other_pairs_Å": {"Ca–Ca": 4.0}, "lowest_mixture_of_other_formulas": [{"formula": "Ca4Au5Si3", "space_group": "Cm", "share_of_atoms": 0.667, "formation_energy_eV_per_atom": -0.759, "structure_is_by_analogy": true}, {"formula": "Ca2Au3Si", "space_group": "Cm", "share_of_atoms": 0.333, "formation_energy_eV_per_atom": -0.764, "structure_is_by_analogy": true}], "energy_above_that_mixture_meV_per_atom": 37}, "notes_on_the_results": {"notes": ["The relaxed crystal is itself among the listed phases, one from Alexandria.", "No lower state came from starting with parallel or opposed spins."]}, "run_times": {"relaxation_and_ground_state": ["The learned potential PET-MAD, first guess at the structure, which DFT may not use (9 atoms): 16 s on 4 vCPUs (AMD EPYC).", "Our DFT code, r²SCAN single point, 4 runs (9 atoms): from 13 s (192 k-points, light settings) to 16 s (48 k-points, spin-polarised) on 4 vCPUs (AMD EPYC), summing to 57 s.", "Our DFT code, r²SCAN single point, 9 runs: from 8 s (9 atoms, 192 k-points, spin-polarised, light settings) to 30 s (18 atoms, 96 k-points, spin-polarised, light settings) on 16 vCPUs (AMD EPYC), summing to 2.5 min.", "Our DFT code, r²SCAN relaxation, 2 runs (9 atoms, 5 steps): 12 s (200 k-points) and 19 s (480 k-points) on 16 vCPUs (AMD EPYC).", "Our DFT code, r²SCAN single point with band energies (9 atoms, 240 k-points, bands at 346 k-points): 17 s on 16 vCPUs (AMD EPYC).", "Our DFT code, r²SCAN single point with density of states (9 atoms, 98 k-points, 784-point k-mesh for the density of states): 10 s on 16 vCPUs (AMD EPYC).", "Our DFT code, r²SCAN+SOC single point with density of states (9 atoms, 98 k-points, 784-point k-mesh for the density of states): 37 s on 16 vCPUs (AMD EPYC).", "Together these used 70 vCPU-minutes."]}}